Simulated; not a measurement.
{"formula": "TiAg", "space_group": "P4/nmm", "property": "surface energy and work function", "of": {"face": "(1 0 0)", "termination": "half a plane of TiAg, with TiAg at 1.45 Å beneath it as cut"}, "method": {"name": "r²SCAN on a slab", "program": "dft", "known_error": "In our r²SCAN tests, work functions were 0.2 eV too low on average and up to 0.7 (37 faces of 16 crystals), and five elements' mean surface energies within 21% of measurement; compounds' are untested."}, "notes": ["The surface stress is rough: in our test on one face of a metal, it went from 0.8 to 1.9 N/m with the mesh and the thickness.", "The cut leaves half of one plane on each side, and a face that ends in a whole plane can have very different values.", "The cut breaks 16.9 Ag–Ag (2.90 to 2.92 Å), 16.9 Ti–Ag (2.93 Å) and 16.9 Ti–Ti (2.79 to 2.90 Å) bonds per nm², for the two new faces together.", "The slab is bare and stoichiometric. A learned potential (PET-OMat) chose its cut and starting positions, from which r²SCAN relaxed it. A reconstruction may have been missed, and no other thickness was tried."], "structure": {"origin_choice": 2, "cell": {"a": 2.898, "c": 8.16}, "sites": [["Ti", "2c", 0.25, 0.25, 0.1158], ["Ag", "2c", 0.25, 0.25, 0.6274]], "relaxed_in": "r²SCAN", "starting_structure": "a calculated one from the Materials Project", "slab": {"atoms": 40, "thickness_A": 14.5, "surface_cell": {"a": 2.9, "b": 16.32, "gamma": 90.0}}}, "values": {"surface_energy_J_per_m2": 1.85, "work_function_eV": 3.58, "tensile_surface_stress_averaged_over_directions_N_per_m": 2.0, "outer_atoms_move_out_from_slab_middle_A": {"Ti": -0.16, "Ag": -0.06}}, "ground_state": {"method": "r²SCAN", "program": "dft", "energy_above_hull_meV_per_atom": 0, "magnetic_order": "none"}, "notes_on_the_results": {"notes": ["Another cut of this face gives 1.82 J/m²."]}, "run_times": {"this_property": ["The learned potential PET-OMat, first guess at the structure, which DFT may not use (4 atoms): 9 s on 4 vCPUs (AMD EPYC).", "The learned potential PET-OMat, screening and relaxations of candidate slabs, 3 runs (at most 112 atoms): from 24 s (1 face) to 70 s (14 faces) on 16 vCPUs (AMD EPYC), summing to 2.0 min.", "r²SCAN relaxation in a fixed cell (8 atoms, 169 k-points, cell with vacuum, 4 steps): 36 s on 4 vCPUs (AMD EPYC).", "r²SCAN relaxation in a fixed cell, 4 runs (cell with vacuum): from 86 s (24 atoms, 65 k-points, 4 steps) to 11 min (40 atoms, 39 k-points, 6 steps) on 16 vCPUs (AMD EPYC), summing to 16 min.", "r²SCAN single point, 5 runs: from 12 s (4 atoms, 2,888 k-points) to 50 s (8 atoms, 1,748 k-points) on 4 vCPUs (AMD EPYC), summing to 2.2 min.", "r²SCAN single point, 4 runs (cell with vacuum): from 34 s (24 atoms, 133 k-points) to 5.0 min (40 atoms, 76 k-points) on 16 vCPUs, summing to 7.6 min.", "Together these used 7.1 vCPU-hours.", "These runs were for 5 cuts of its faces together."]}}